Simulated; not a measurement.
{"formula": "Cs5TaO4F2", "space_group": "Amm2", "property": "orbital make-up of the electronic states", "method": {"name": "r²SCAN+rVV10, with Löwdin's projections of the states", "program": "our DFT code", "known_error": "In our tests on 61 crystals, our DFT code and VASP agreed within 0.05 eV on a centre and 1 point on a share nine times in ten, but another choice of orbitals often changes a share by 10 to 60% of itself, and typically moves a centre by 0.1 eV, or by 0.3 for an early metal's d and 0.7 for a metal's p."}, "notes": ["Our DFT code projects the states on free atoms' orbitals, made orthogonal by Löwdin's method, and our own script averages over energy, so counts and shares are approximate.", "A shell's centre is the mean energy of the middle 80% of its filled states, over all its element's atoms, and its marks are the means around their 10% and 90% points. Its count includes its share of the bonds, so a formally empty shell has one too.", "What a shell has below the lowest energy that is counted, as in the 2s bands of N, O and F, is left out, so its count can be short.", "Energies are from the valence-band top, and states are counted down to −12 eV, or −17 for Cs 5p. A shell may have gaps between its marks, so its centre is a mean and needn't be a level. Weight in a distant band can pull a mark far out, and the centre too.", "The shares of the highest filled and the lowest empty state are means over any states that are degenerate with them. Those within 0.3 eV can differ, since a flatter band nearby can outweigh that state.", "The empty d shell of Cs isn't projected on, so the other atoms' shares take in part of that weight.", "These states are calculated without spin–orbit coupling, which would split Cs 5p and Ta 5d.", "The remaining notes are on the crystal's structure and ground state.", "In a wide-gap oxide of Ti, V, Nb, Ta, Mo or W, the gap in r²SCAN+rVV10 is typically 0 to 15% below the measured edge of absorption, by our tests."], "caution": "Some of these results are doubtful; see the notes after them.", "values": {"filled_shells": {"Cs 5p": {"electrons_per_atom": 5.9, "centre_eV": -6.75, "lower_mark_eV": -7.4, "upper_mark_eV": -5.9}, "Ta 5d": {"electrons_per_atom": 2.6, "centre_eV": -2.09, "lower_mark_eV": -2.5, "upper_mark_eV": -1.8}, "O 2p": {"electrons_per_atom": 5.0, "centre_eV": -1.12, "lower_mark_eV": -2.2, "upper_mark_eV": -0.1}, "F 2p": {"electrons_per_atom": 5.8, "centre_eV": -1.72, "lower_mark_eV": -2.4, "upper_mark_eV": -1.6}}, "shares_within_0.3_eV_of_the_valence_band_top_percent": {"O 2p": 95, "F 2p": 1, "the rest": 4}, "shares_within_0.3_eV_of_the_conduction_band_bottom_percent": {"O 2p": 1, "the rest": 99}, "shares_of_the_highest_filled_state_percent": {"O 2p": 94, "F 2p": 1, "the rest": 5}, "shares_of_the_lowest_empty_state_percent": {"the rest": 100}}, "structure": {"cell": {"a": 8.411, "b": 10.628, "c": 6.888}, "sites": [["Cs", "2a", 0, 0, 0], ["Cs", "8f", 0.2632, 0.1795, 0.4918], ["Ta", "2b", 0.5, 0, -0.0045], ["O", "4c", 0.3202, 0, 0.152], ["O", "4e", 0.5, 0.142, 0.8376], ["F", "4d", 0, 0.2266, 0.7513]], "relaxed_in": "r²SCAN+rVV10", "starting_structure": "a calculated one from the Alexandria database"}, "ground_state": {"method": "r²SCAN+rVV10", "program": "our DFT code", "energy_above_hull_meV_per_atom": 27, "magnetic_order": "none"}, "notes_on_the_results": {"notes": ["The highest energy at which Cs 5p holds most of the states is −6.02 eV, and the next band begins 3.70 eV above that.", "The rest of the states lies in shells that aren't named, such as most elements' outer s, or in no orbital, as between the atoms. At the conduction-band bottom it is so large that the named shells are a poor description. Most metals' empty p shells aren't projected on, so their neighbours' counts and shares take in part of that weight."]}, "run_times": {"this_property": ["Our DFT code, r²SCAN+rVV10 single point with density of states (12 atoms, 75 k-points, 700-point k-mesh for the density of states): 20 s on 16 vCPUs (AMD EPYC)."]}}